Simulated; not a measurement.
{"step": "(CH3)3CNH2* → CH3C(CH2)(CH3)NH2* + H*", "covered_by": "PhEt*, 3 in the cell, or 1.7 a nm²", "abbreviations": {"PhEt": "ethylbenzene, C8H10"}, "face": "Mo(110)", "about": "Part of a network of reactions for the thermal atomic layer deposition of Mo on itself. The slab was cut from the crystal at rev-vdW-DF2's lattice (a = 3.149 Å), and is 6.7 Å thick, with its lowest 50% of atoms held. In rev-vdW-DF2's tests of this slab with Cl, CO and an adatom, a finer k-mesh than the energies' moved an energy of adsorption by up to 0.03 eV (1.5%), a wider cell (where the site was the same) by 0.02 eV (0.8%), and more held layers by 0.02 eV (0.9%), where the percentages are of those energies' mean size. ", "method": "Plane-wave PAW DFT in our DFT code. rev-vdW-DF2 made the structures and vibrations, from starts that learned potentials proposed, and r²SCAN+rVV10, optB88-vdW and RPBE are single points on those structures. optB88-vdW is close kin to rev-vdW-DF2, so their agreement shows little. RPBE has no dispersion, so it binds large fragments too weakly, to the slab and to each other. A star marks what is adsorbed. Energies are electronic, with no zero-point energy unless they say so. PET-MAD ran with D3 dispersion. The slab is Mo100, with its lowest 50 atoms held, in a cell of 1.75 nm² by 25 Å, with a dipole correction. Its k-mesh is 2×2 shifted for structures and 3×3 for energies, which are extrapolated from a Gaussian smearing of 0.2 eV. Each energy had a search for lower electronic states. rev-vdW-DF2's also tested for a magnet, and the other methods have spin only where it found one. In a bond or a structure the slab's atoms are marked (s) and the layer's (l), and z is from the slab's highest atom under the layer alone. Atoms count as bonded within 1.22 times the sum of their covalent radii plus 0.1 Å, and hollows of different stacking aren't told apart. Wavenumbers are with the slab held still, so by the reduced mass the stretch of a bond to one of its atoms is too low, by up to about half where that atom is much the lighter. The layer is held still too, so the stretch of a heavy atom's bond to one of its light atoms can be several times too low. The layer's copies are spectators, and whatever the equation names is added to them. Every structure has that same count, which stay whole on the slab but are arranged anew, and its energy is taken against the layer alone, as its own search arranged it, which needn't be the lowest way. What is added can squeeze the spectators into the rest of a small cell, which can cost more than on a wide face at this coverage. Only a metal atom that is added, bare or in a complex, may bond to spectators, and not if one of its ligands is their like. Any other bond to one counts as another species, and so as another step. Whether such a layer would form, or last at a process's temperature, isn't tested here. Each reactant and product is at its lowest found, in a cell of its own with the whole layer.", "the_layer_alone_in_rev-vdW-DF2": {"copies_by_their_bonds": {"C to 1 Mo (×3); C to 2 Mo (×2); C to 3 Mo": 3}}, "search": "The learned potential PET-MAD began 18 scans and 40 guesses with the bonds half made, tried tops in 64 further arrangements of the spectators, and refined the lowest. DFT tried 3 of its lowest paths, and a lower one may exist. Moves between sites, of the spectators too, are taken to be faster than the step.", "known_errors": ["Against 15 barriers of small molecules on Ru, Rh, Ir and NiAl, derived from measurements (three are those of functionals that match molecular beams, one of them RPBE), the mean absolute error was 0.41 eV (46% of the mean size) in rev-vdW-DF2, 0.50 (55%) in r²SCAN+rVV10, 0.35 (39%) in optB88-vdW and 0.16 (18%) in RPBE. On average rev-vdW-DF2 put the 7 from the gas 0.56 eV (77%) too low, the 5 splittings on the surface 0.29 eV (31%) too low and the 3 recombinations 0.28 eV (22%) too high. In rev-vdW-DF2, 29 differences between them of over 0.2 eV (0.87 on average) were 58% off, and 86% had the right sign. So rev-vdW-DF2 missed our pass mark (0.2 eV and 25%, with differences under 50% off and 85% right in sign). RPBE met it. Trends between faces are barely tested. No measured case had a halogen, a precursor or a large ligand, or was on Mo or a silicide.", "That check is of clean faces. Among spectators only two values were checked, water's binding among O on Ru and CO's barrier to burning among O on Rh (with 0.44 of a layer, against the measured 0.5), and the mean absolute error was 0.18 eV (20% of the mean size) in rev-vdW-DF2, 0.33 (37%) in r²SCAN+rVV10, 0.18 (21%) in optB88-vdW and 0.27 (30%) in RPBE. These are too few for a pass.", "A lower arrangement may exist. A fragment that is no step's reactant has seldom had such a start.", "Of 161 random states and tops on covered faces, a search twice as long from another seed found one lower by over 0.1 eV for 29 (18%), by 1.12 eV at most, and only a higher one for 25. It found one for 1 of the 2 that had none.", "In 14 random cases with no spin in the narrower cells, VASP's r²SCAN+rVV10 gave the saddles' heights over their two ends within 0.008 eV of this program's on average (1.0% of their mean size), and 0.04 eV at worst."], "outcome": "The top is a saddle that was converged on DFT's forces, with a negative curvature along its mode. DFT relaxations from its two sides gave the structures before and after it. Those could stop at 0.05 eV/Å, so either may be a shelf and no true minimum.", "top_above_the_reactants_eV": {"covered": {"rev-vdW-DF2": 0.87, "r²SCAN+rVV10": 0.85, "optB88-vdW": 1.0, "RPBE": 1.38, "range": "0.53 eV, 52% of their mean size (0.15 eV without RPBE)"}, "clean": {"rev-vdW-DF2": 0.64, "r²SCAN+rVV10": 0.66, "optB88-vdW": 0.72, "RPBE": 0.87}}, "top_above_the_free_molecule_eV": {"covered": {"rev-vdW-DF2": -0.26, "r²SCAN+rVV10": -0.34, "optB88-vdW": -0.29, "RPBE": 1.45, "range": "1.79 eV, 306% of their mean size (0.08 eV without RPBE)", "signs": "differ, but only by RPBE's"}, "clean": {"rev-vdW-DF2": -0.7, "r²SCAN+rVV10": -0.83, "optB88-vdW": -0.68, "RPBE": 0.5}}, "rise_of_the_top_from_the_clean_face_eV": {"rev-vdW-DF2": 0.44, "r²SCAN+rVV10": 0.5, "optB88-vdW": 0.39, "RPBE": 0.94, "range": "0.55 eV, 97% of their mean size (0.11 eV without RPBE)", "signs": "agree"}, "rates": {"about": "By transition-state theory, at kT/h over the highest in free energy of the top and the two sides, with no tunnelling, diffusion or count of equivalent paths. Where two fragments meet, a constant is per site, and is to be multiplied by both coverages. The adsorbate's atoms vibrate harmonically on a rigid slab, with imaginary modes and those under 50 cm⁻¹ raised to that, which understates the entropy of what is loosely bound. They leave out the layer's own vibrations and the entropy of its arrangements. The products apart have no energy here, so no rise to them is counted.", "°C": [200, 300, 400], "forward": {"rev-vdW-DF2_zero_point_change_to_the_top_eV": -0.17, "rev-vdW-DF2_prefactor_over_the_top_at_300_°C_per_s": "8.5e+11", "log10_rate_constant_per_s": {"rev-vdW-DF2": [4.5, 5.8, 6.7], "r²SCAN+rVV10": [4.6, 5.9, 6.9], "optB88-vdW": [3.1, 4.7, 5.8], "RPBE": [-1.0, 1.3, 2.9], "range": [5.6, 4.6, 4.0], "range_without_RPBE": [1.5, 1.2, 1.1]}}, "from_the_gas": {"about": "Of an ideal gas that is trapped at every collision, and then either leaves or takes this step, on 15 sites a nm². It assumes a free way to where the path begins, which may be a ready hole in the layer, so the real chance may be orders of magnitude lower.", "collisions_per_site_and_s_at_10_Pa": [9400.0, 8600.0, 7900.0], "log10_chance_per_collision_if_the_way_in_is_free": {"rev-vdW-DF2": [-1.3, -1.9, -2.2], "r²SCAN+rVV10": [-0.6, -1.2, -1.7], "optB88-vdW": [-1.0, -1.6, -2.0], "RPBE": [-19.4, -16.9, -15.0], "range": [18.8, 15.7, 13.3], "range_without_RPBE": [0.7, 0.7, 0.5]}}}, "in_rev-vdW-DF2": {"apart": {"(CH3)3CNH2*": "N to 1 Mo", "H*": "H to 3 Mo"}, "along_the_path": {"before": {"eV_against_the_top_on_the_structures_mesh": -0.64, "parting_C10–H11_Å": 1.11, "bonded": "N to 1 Mo"}, "top": {"eV_against_the_top_on_the_structures_mesh": 0.0, "parting_C10–H11_Å": 1.52, "bonded": "C to 1 Mo; H to 2 Mo; N to 1 Mo"}, "after": {"eV_against_the_top_on_the_structures_mesh": -0.73, "parting_C10–H11_Å": 2.53, "bonded": "C to 1 Mo; H to 3 Mo; N to 1 Mo"}}, "at_the_top": {"bonds_to_the_slab_Å": {"C10–Mo(s)": [2.42], "H11–Mo(s)": [1.82, 2.14], "N14–Mo(s)": [2.3]}, "own_bonds_Å": {"C1–C5": 1.54, "C5–C6": 1.53, "C5–C10": 1.53, "C5–N14": 1.5}, "bader_charge_e": -0.38, "bader_charges_e": {"C1": 0.01, "C5": 0.33, "C6": -0.0, "C10": -0.21, "N14": -1.02}, "work_function_eV": {"the_layer_alone": 3.58, "with_it": 3.25}, "wavenumbers_cm-1": "1040i 69 97 108 172 198 202 237 284 350 374 410 423 472 520 540 744 766 885 902 922 961 986 1035 1063 1079 1159 1218 1291 1339 1359 1380 1411 1422 1441 1445 1555 1636 2827 2868 2925 2951 2967 2989 2998 3008 3279 3362", "to_the_nearest_spectators_Å": ["H12–H(l) 2.10", "H15–H(l) 2.48", "H9–H(l) 2.95"], "structure_Å": "C1 0.00 0.00 4.48; H2 0.96 -0.17 5.00; H3 -0.81 -0.40 5.11; H4 -0.16 1.09 4.37; C5 -0.01 -0.68 3.10; C6 0.24 -2.18 3.28; H7 0.32 -2.69 2.29; H8 1.19 -2.36 3.82; H9 -0.58 -2.64 3.84; C10 -1.33 -0.40 2.39; H11 -1.34 -1.48 1.31; H12 -1.51 0.69 2.37; H13 -2.16 -0.88 2.94; N14 1.10 -0.11 2.27; H15 1.11 0.92 2.38; H16 2.01 -0.43 2.63; Mo(s) -1.53 -0.26 -0.02; Mo(s) -0.59 -2.80 -0.19; Mo(s) 1.23 -0.21 -0.03; H(l) -3.61 0.76 2.40; H(l) 0.16 3.17 2.78; H(l) -1.56 -5.14 2.61"}}, "notes": ["Some of the clean face's values are from a cell of another width."], "doubts": ["The barrier to getting through the layer from the gas has no estimate here, and may be what limits this step."], "run_times": ["a search for a fragment's layers with the learned potential PET-MAD (226 atoms): 3,383 s on 16 vCPUs (AMD EPYC).", "anneals by molecular dynamics, and relaxations with a learned potential, and not DFT (154 atoms): 136 s on one shared H100.", "relaxations with a learned potential, and not DFT (154 atoms): 2 s on one shared H100.", "rev-vdW-DF2 relaxation of a slab in our DFT code, 5 runs (154 atoms): 256 to 551 s each on 16 vCPUs (AMD EPYC, Intel Xeon).", "a run of our DFT code that needed more memory, 2 runs (154 to 170 atoms): 186 to 272 s each on 16 vCPUs (AMD EPYC).", "rev-vdW-DF2 single point on a slab in our DFT code, with a search for lower electronic states, 2 runs (154 to 170 atoms): 259 to 308 s each on 32 vCPUs (AMD EPYC).", "a search for a fragment's poses with the learned potential PET-MAD (116 atoms): 726 s on 16 vCPUs (AMD EPYC).", "a search for a step's saddles with the learned potential PET-MAD, 2 runs (116 to 170 atoms): 1,254 to 1,501 s each on 16 vCPUs (AMD EPYC, Intel Xeon).", "a search for a fragment's poses among spectators with the learned potential PET-MAD (170 atoms): 603 s on 16 vCPUs (AMD EPYC).", "rev-vdW-DF2 search for a saddle and its ends in our DFT code, with the learned potential PET-MAD choosing the steps (170 atoms): 2,316 s on 16 vCPUs (AMD EPYC).", "rev-vdW-DF2 single point on a slab in our DFT code, with a search for lower electronic states, 2 runs (154 atoms): 61 to 548 s each on 16 vCPUs (AMD EPYC).", "r²SCAN+rVV10 single point on a slab in our DFT code, with a search for lower electronic states, 2 runs (154 to 170 atoms): 332 to 410 s each on 16 vCPUs (AMD EPYC).", "optB88-vdW single point on a slab in our DFT code, with a search for lower electronic states, 2 runs (154 to 170 atoms): 117 to 443 s each on 16 vCPUs (AMD EPYC, Intel Xeon).", "RPBE single point on a slab in our DFT code, with a search for lower electronic states, 2 runs (154 to 170 atoms): 88 to 129 s each on 16 vCPUs (AMD EPYC, Intel Xeon).", "rev-vdW-DF2 force constants of an adsorbate by finite differences in our DFT code, 3 runs (170 atoms): 1,444 to 4,298 s each on 16 vCPUs (AMD EPYC, Intel Xeon)."]}